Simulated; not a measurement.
{"formula": "BeO", "space_group": "P6_3mc", "property": "relaxed structure and ground state", "method": {"name": "rev-vdW-DF2", "program": "VASP 6.6.1", "in_general": "The crystal is relaxed with density functional theory in VASP, a plane-wave PAW code, using rev-vdW-DF2, a nonlocal van der Waals functional, with spin. DFT starts from a learned potential's guess (PET-MAD or PET-OMat) where that lies near the starting structure, and from the starting structure too where the guess goes far. A few collinear magnetic orders are tried wherever a moment survives, and the relaxation keeps the starting symmetry unless such an order lowers it. All this is at 0 K, for perfectly ordered crystals, without zero-point energy, spin–orbit coupling or a Hubbard U. VASP gives the energies, forces and stresses, and our own optimiser moves the atoms and the cell, with the stress corrected for the finite cutoff."}, "values": {"volume_Å3_per_atom": 6.96, "density_g_per_cm3": 2.98, "formation_energy_eV_per_atom": -2.931, "band_gap_eV": 7.61, "least_direct_gap_eV": 7.61, "magnetic_order": "none"}, "structure": {"cell": {"a": 2.705, "c": 4.395}, "sites": [["Be", "2b", "1/3", "2/3", 0], ["O", "2b", "1/3", "2/3", 0.3776]], "relaxed_in": "rev-vdW-DF2", "starting_structure": "a measured one from the Crystallography Open Database", "before_relaxation": {"space_group": "P6_3mc", "cell": {"a": 2.698, "c": 4.38}, "sites": [["Be", "2b", "1/3", "2/3", 0], ["O", "2b", "1/3", "2/3", 0.378]]}}, "measured": ["Measured at an unlisted temperature: a = 2.698 Å and c = 4.380 Å (Wyckoff, Crystal Structures, volume 1, 1963; COD 9008861). The relaxed volume is 0.9% larger. In the measured cell, the relaxed fractional coordinates put every atom within 0.01 Å of its measured place."], "notes_on_the_results": {"notes": ["Relaxed BeO: space group P6_3mc, 4 atoms in the primitive cell, 6.96 Å³ per atom, 2.98 g/cm³", "Neighbours: Be has 4 O (3 at 1.65 and 1 at 1.66 Å) [BeO₄ tetrahedron]. O has 4 Be (3 at 1.65 and 1 at 1.66 Å). The shortest Be–Be distance is 2.70 Å.", "Formation energy: −2.931 eV per atom, from hcp Be (space group P6_3/mmc) and O₂ molecules.", "Magnetism: no moments survive from a start with parallel spins.", "Band gap (rev-vdW-DF2): 7.61 eV, direct, at Γ."]}, "run_times": {"this_calculation": ["VASP, rev-vdW-DF2 single point, 2 runs (4 atoms): 8 s (847 k-points) and 29 s (245 k-points, spin-polarised, light settings) on 16 vCPUs (AMD EPYC).", "The learned potential PET-OMat, finite-difference Hessian to precondition DFT's relaxation (4 atoms): 10 s on 4 vCPUs (AMD EPYC).", "VASP, rev-vdW-DF2 relaxation (4 atoms, 245 k-points, 3 steps): 18 s on 16 vCPUs (AMD EPYC).", "VASP, rev-vdW-DF2 single point with band energies (4 atoms, 486 k-points, bands at 177 k-points): 17 s on 16 vCPUs (AMD EPYC).", "Together these used 20 vCPU-minutes."]}}